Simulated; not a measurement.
{"defect": "La in place of Ti", "place": "in the electrode's outer plane at interface 1", "stack": "monoclinic HfO₂(001) between Ti₃AlC(001) electrodes", "series": ["The electrode's outermost Ti site at interface 1, in a stack of monoclinic HfO₂(001) between Ti₃AlC(001) electrodes, by what takes it", "La in place of Ti, in a stack of monoclinic HfO₂(001) between Ti₃AlC(001) electrodes, by its depth"], "model": "The clean cell has 276 atoms and an area of 132 Å², with sides of 11.5 and 11.6 Å. It repeats the electrode and the oxide with no vacuum, so it's a shorted capacitor with two interfaces, whose outer planes of metal are 18.8 Å apart. The electrode is 5 atomic planes of cubic antiperovskite Ti₃AlC(001), ending in its planes of Ti and Al, as a stand-in for TiAlC. It's strained by −1.7% and −3.0% in the plane, to fit the oxide, which has r²SCAN's lattice. The oxide has its exact formula, with no further oxygen for the electrode. From interface 1 to 2, its planes of 10 cations have 10, 20, 20, 20, 20, 20 and 10 O atoms before, between and after them. The learned potential PET-MAD annealed its faces from 2200 K, with springs that kept the electrode whole and the layers from mixing. r²SCAN took the lowest of 2 such stacks, tried 14 local disturbances on it (none of the last round lowered it by over 0.06 eV), and relaxed its atoms and period. It is one model, and a real interface has many structures.", "method": "Plane-wave PAW DFT, with waves that fade out about a cutoff of 510 eV and end at 561, a shifted 2×2×1 k-mesh and 0.2 eV of Gaussian smearing, extrapolated to none. The meta-GGA r²SCAN relaxed all the atoms. The screened hybrid HSE06, the meta-GGA LAK and the GGA PBEsol are single points on its structures. Each functional's last run had a search for lower electronic states, and a free spin unless a note says otherwise. A hybrid gives the oxide the widest gap of these, and is the least suited to the metal. The learned potential PET-MAD relaxed 22 starts at this site. r²SCAN relaxed 3 of the resulting forms. Before r²SCAN's lowest form was chosen, another learned potential relaxed 64 distortions of the best so far, which gave no new form to try. The lattice is the clean stack's. Every formation energy includes r²SCAN's step to a 4×4×1 mesh, which is −0.00 eV. The oxide's band edges are its bulk's in the same functional, lined up by the potential at its inner atoms. The cell is neutral, so any charge on the defect comes from the electrodes, whose Fermi level sets it. Every value is for this cell's 7.5 × 10¹³ defects per cm², with no correction to a lone defect. Inside the oxide that density favours smaller charges, lowers a positive defect's levels and raises a negative one's. No value has vibrations or temperature.", "known_errors": "Against 10 measured barriers for electrons, in stacks with stoichiometric interfaces, HSE06 was 1.34 eV off on average (42% of their size), mostly too low. That failed our check, as it did no better between like cases than predicting no change. Against 8 measured barriers for electrons, in stacks with oxidised interfaces, HSE06 was 0.80 eV off on average (25% of their size), mostly too low. That failed our check, as it did no better between like cases than predicting no change. A defect's shift of the barrier had the measured sign in 9 of 9 cases in HSE06, as a median over sites, though 7 of those medians were under 0.1 eV. No formation energy or size of a shift was checked. Where this model's barriers differ from a real gate's, a defect inside the oxide can take another charge there, and its energy differs by about its charge times that. In r²SCAN, doubling the cell's area (at one k-point) lowered the formation energies of charged defects inside the oxide by 0.07 to 0.21 eV in HfO₂ (four cases, averaging 3.5% of their mean size) and by 0.4 to 0.5 eV in SiO₂ (three, 23%). It moved two in amorphous Al₂O₃ by −0.1 and +0.7 eV, the second of which had rebuilt the small cell's glass, and two at an interface by up to 0.06 eV. A harder search, from other random starts, agreed within 0.02 eV in 22 of 23 sampled cases, and lowered one O vacancy in a glass by 1.4 eV (23%). Both used only PET-MAD. Further starts from another learned potential lowered 5 of 50 cases by over 0.1 eV, by a median of 0.4 eV (19%) and up to 4.8, and the method says whether this case had those. No search annealed, so a lower form can still be missed, above all in a glass.", "notes": ["In PBEsol the oxide's inner atoms hold a little charge at the Fermi level, in the tails of the electrode's states or in states of their own.", "With a free spin HSE06 makes a false magnet of this electrode (0.12 μB on its average atom), so its values here have no spin.", "In LAK and r²SCAN the spins of far atoms differ from the clean stack's, which adds noise to that energy."], "conventions": "A formation energy exchanges atoms with double hcp La and hcp Ti. A solid element has its r²SCAN structure and no spin, and a hybrid's energy for a metal is a doubtful zero. Edges and peaks count from the Fermi level, and the near atoms' places from the defect, with z rising through the oxide from interface 1 to 2. The barrier runs from the Fermi level to the oxide's conduction edge. The bands' shift fades towards a far electrode because the two are shorted. The barrier's shift follows that of the bands back to the nearer interface, and a positive one raises the electrode's effective work function.", "the_site_in_the_clean_stack_in_r²SCAN": [{"atom": "Ti95", "bonds_angstrom": ["O 1.96", "C 2.14", "Al 2.65", "Al 2.73", "Al 2.91", "Al 3.11"], "bader_charge": 1.27}], "formation_energy_eV": {"HSE06": 0.65, "LAK": 1.08, "r²SCAN": 0.75, "PBEsol": 0.52}, "electron_barrier_of_the_clean_interface_eV": {"HSE06": 0.85, "LAK": 0.69, "r²SCAN": 0.57, "PBEsol": 0.41}, "shift_of_that_barrier_eV": {"HSE06": 0.13, "LAK": 0.11, "r²SCAN": 0.11, "PBEsol": 0.09}, "agreement_of_the_functionals": {"formation_energy": "the same sign in all, with a spread of 0.56 eV, or 75% of its mean size", "shift_of_the_barrier": "the same sign in all, with a spread of 0.04 eV, or 36% of its mean size"}, "relaxed_structure": {"r²SCAN": {"bonds_angstrom": {"La277": {"O105": 2.41, "C80": 2.6, "O100": 2.93, "Al93": 2.93, "Al94": 3.0, "Al87": 3.04, "Hf109": 3.33}}, "new_bonds_between_host_atoms_angstrom": {"O105–Hf111": 2.04}, "broken_bonds_angstrom": {"Ti82–O100": 3.22, "O105–Hf109": 3.47}, "largest_move_of_a_host_atom_angstrom": {"within 5 Å": 1.49, "beyond": 0.33}, "near_atoms_angstrom": {"La277": [0.0, 0.0, 0.0], "O105": [-0.95, 0.41, 2.17], "C80": [-0.01, -0.1, -2.6], "O100": [-0.31, -2.62, 1.28], "Al93": [0.01, 2.83, -0.76], "Al94": [2.91, 0.01, -0.76], "Al87": [-2.99, 0.04, -0.57], "Al96": [-0.09, -3.15, -0.5], "Ti59": [-1.45, -1.57, -2.42], "Ti79": [1.38, -1.57, -2.54], "Ti67": [-1.46, 1.31, -2.65], "Hf115": [-1.03, -1.46, 2.79], "Hf109": [2.44, -0.33, 2.24], "Ti78": [1.42, 1.36, -2.73], "Hf111": [-2.14, 2.06, 2.26], "O124": [0.99, -1.17, 3.5], "Ti86": [2.72, 2.72, -0.54]}}}, "electrons": {"HSE06": {"oxide_edges_nearest_the_defect_in_the_clean_stack_eV": {"valence": -4.83, "conduction": 0.85}, "bader_charges": {"La277": 1.22, "O105": -1.4, "C80": -2.27, "O100": -1.58, "Al93": -1.17, "Al94": -1.1, "Al87": -0.95}, "their_changes_from_the_clean_stack": {"O105": 0.03, "C80": 0.11, "O100": 0.01, "Al93": -0.01, "Al94": 0.15, "Al87": 0.02}, "shift_of_the_oxide's_bands_eV_by_distance_from_that_interface": {"4 Å": 0.11, "7 Å": 0.1, "10 Å": 0.08, "12 Å": 0.05, "15 Å": 0.03}}, "LAK": {"oxide_edges_nearest_the_defect_in_the_clean_stack_eV": {"valence": -4.11, "conduction": 0.69}, "bader_charges": {"La277": 1.33, "O105": -1.39, "C80": -2.36, "O100": -1.56, "Al93": -1.48, "Al94": -1.41, "Al87": -1.22}, "their_changes_from_the_clean_stack": {"O105": 0.02, "C80": 0.12, "O100": 0.0, "Al93": 0.0, "Al94": 0.14, "Al87": 0.01}, "spin_on_the_near_atoms_muB": 0.4, "shift_of_the_oxide's_bands_eV_by_distance_from_that_interface": {"4 Å": 0.08, "7 Å": 0.08, "10 Å": 0.06, "12 Å": 0.03, "15 Å": 0.02}}, "r²SCAN": {"oxide_edges_nearest_the_defect_in_the_clean_stack_eV": {"valence": -4.02, "conduction": 0.57}, "bader_charges": {"La277": 1.22, "O105": -1.37, "C80": -2.2, "O100": -1.55, "Al93": -1.22, "Al94": -1.17, "Al87": -1.01}, "their_changes_from_the_clean_stack": {"O105": 0.02, "C80": 0.1, "O100": 0.01, "Al93": 0.0, "Al94": 0.13, "Al87": 0.02}, "spin_on_the_near_atoms_muB": 0.22, "shift_of_the_oxide's_bands_eV_by_distance_from_that_interface": {"4 Å": 0.09, "7 Å": 0.08, "10 Å": 0.06, "12 Å": 0.04, "15 Å": 0.02}}, "PBEsol": {"oxide_edges_nearest_the_defect_in_the_clean_stack_eV": {"valence": -3.56, "conduction": 0.41}, "bader_charges": {"La277": 1.08, "O105": -1.32, "C80": -2.06, "O100": -1.51, "Al93": -0.95, "Al94": -0.92, "Al87": -0.78}, "their_changes_from_the_clean_stack": {"O105": 0.03, "C80": 0.09, "O100": 0.01, "Al93": 0.0, "Al94": 0.1, "Al87": 0.02}, "spin_on_the_near_atoms_muB": 0.0, "shift_of_the_oxide's_bands_eV_by_distance_from_that_interface": {"4 Å": 0.07, "7 Å": 0.07, "10 Å": 0.05, "12 Å": 0.03, "15 Å": 0.02}}}, "run_times": ["search of the defect's forms with the learned potential PET-MAD (276 atoms): 608 s on 16 vCPUs (AMD EPYC).", "relaxation with r²SCAN (276 atoms): 187 s on 16 vCPUs (AMD EPYC).", "single point with r²SCAN, 3 runs (276 atoms): 1,720 to 5,551 s each on 32 vCPUs (AMD EPYC, AMD EPYC 9755).", "relaxation with r²SCAN, 5 runs (276 atoms): 1,048 to 5,023 s each on 32 vCPUs (AMD EPYC, AMD EPYC 9755, Intel Xeon).", "relaxations with a learned potential, and not DFT (276 atoms): 12 s on one shared H100.", "single point with r²SCAN (276 atoms): 109 s on one H200.", "single point with r²SCAN (276 atoms): 3,016 s on 60 vCPUs (AMD EPYC).", "single point with HSE06, 2 runs (276 atoms): 100 to 821 s each on one H200.", "run in the DFT code that needed a larger machine (276 atoms): 2,188 s on 32 vCPUs (AMD EPYC 9755).", "single point with HSE06 (276 atoms): 2,369 s on 60 vCPUs (AMD EPYC).", "single point with LAK, 2 runs (276 atoms): 1,757 to 4,760 s each on 32 vCPUs (AMD EPYC, AMD EPYC 9755).", "single point with PBEsol, 2 runs (276 atoms): 1,761 to 2,587 s each on 32 vCPUs (AMD EPYC, Intel Xeon)."]}